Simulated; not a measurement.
{"formula": "MgV2O6", "space_group": "C2/m", "property": "relaxed structure and ground state", "method": {"name": "RPBE", "program": "dft", "in_general": "The crystal is relaxed with density functional theory in a plane-wave PAW code, using RPBE, a GGA functional, with spin. DFT starts from a learned potential's guess (PET-MAD or PET-OMat) where that lies near the starting structure, and from the starting structure too where the guess goes far. A few collinear magnetic orders are tried wherever a moment survives, and the relaxation keeps the starting symmetry unless such an order lowers it. All this is at 0 K, for perfectly ordered crystals, without zero-point energy, spin–orbit coupling, a Hubbard U or long-range dispersion forces."}, "caution": "Some of these results are doubtful; see the notes after them.", "values": {"volume_Å3_per_atom": 16.88, "density_g_per_cm3": 2.43, "formation_energy_eV_per_atom": -2.381, "band_gap_eV": 2.52, "least_direct_gap_eV": 2.9, "magnetic_order": "none"}, "structure": {"cell": {"a": 10.421, "b": 3.158, "c": 9.754, "beta": 108.83}, "sites": [["Mg", "2a", 0, 0, 0], ["V", "4i", 0.2162, 0, 0.7586], ["O", "4i", 0.1065, 0, 0.8471], ["O", "4i", 0.3027, 0, 0.3383], ["O", "4i", 0.3744, 0, 0.8835]], "relaxed_in": "RPBE", "starting_structure": "a measured one from the Crystallography Open Database", "before_relaxation": {"space_group": "C2/m", "cell": {"a": 9.279, "b": 3.502, "c": 6.731, "beta": 111.77}, "sites": [["Mg", "2a", 0, 0, 0], ["V", "4i", 0.1949, 0, 0.6564], ["O", "4i", 0.0393, 0, 0.7236], ["O", "4i", 0.307, 0, 0.4348], ["O", "4i", 0.3483, 0, 0.8867]]}}, "measured": ["Measured at an unlisted temperature: a = 9.279 Å, b = 3.502 Å, c = 6.731 Å and β = 111.77° (Ng and Calvo, Canadian Journal of Chemistry 50, 3619, 1972; COD 1522587). The relaxed volume is 49.6% larger. In the measured cell, the relaxed fractional coordinates put the farthest atom 0.83 Å from its measured place."], "notes_on_the_results": {"notes": ["Relaxed MgV₂O₆: space group C2/m, 9 atoms in the primitive cell, 16.88 Å³ per atom, 2.43 g/cm³", "Neighbours: Mg has 6 O at 2.13 Å [MgO₆ octahedron, angles 84 to 96°]. V has 4 O (1 at 1.64, 1 at 1.70 and 2 at 1.82 Å) [VO₄ tetrahedron, uneven bonds, angles 107 to 121°]. O1 has 1 V at 1.64 Å and 1 Mg at 2.13 Å. O2 has 2 V at 1.82 Å (121° apart). O3 has 1 V at 1.70 Å and 2 Mg at 2.13 Å. The shortest Mg–Mg distance is 3.16 Å, V–V 3.16 Å and Mg–V 3.51 Å.", "The strongest bonds, judged by their lengths, form layers, and the shortest contact between those is O–O at 3.99 Å.", "DFT ends in this structure from the starting structure. From a learned potential's guess it ends in another form, which isn't clearly lower.", "Formation energy: −2.381 eV per atom, from hcp Mg (space group P6_3/mmc), bcc V (space group Im-3m) and O₂ molecules.", "Magnetism: no moments survive from a start with parallel spins.", "Band gap (RPBE): 2.52 eV, indirect, from the zone-boundary point k = (0, 0, 0.5) to a point near k = (0, 0.45, 0). The least direct gap is 2.90 eV, at a point near k = (0, 0.43, 0). Here k is in the reciprocal axes of the conventional cell."]}, "run_times": {"this_calculation": ["RPBE single point, 3 runs (9 atoms): from 6 s (80 k-points, spin-polarised) to 8 s (384 k-points) on 4 vCPUs (AMD EPYC), summing to 20 s.", "RPBE relaxation, 4 runs (9 atoms): from 4 s (48 k-points, 2 steps) to 12 s (80 k-points, 8 steps) on 4 vCPUs (AMD EPYC), summing to 38 s.", "RPBE relaxation (9 atoms, 288 k-points, 2 steps): 5 s on 16 vCPUs (AMD EPYC).", "RPBE single point with band energies, 2 runs (9 atoms, 80 k-points): 5 s (bands at 15 k-points) and 8 s (bands at 127 k-points) on 4 vCPUs (AMD EPYC).", "Together these used 6.1 vCPU-minutes."]}}